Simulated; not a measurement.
{"formula": "NaBe2InF8", "space_group": "C2/m", "property": "relaxed structure and formation energy", "method": {"name": "r²SCAN", "program": "dft", "known_error": "On oxides and halides in our tests, it missed measured formation enthalpies by 0.07 eV per atom and volumes by 1% on average. Its competing phases and elements may have used any of our builds. Put on one zero, their energies agreed within 0.13 meV per atom in nine of ten, but about one magnetic run in fifty ended in another state."}, "notes": ["A learned potential took the relaxation's first steps, and DFT finished it. No distortion of lower symmetry was looked for, except any that an order of spins or orbitals brings, so the crystal may be unstable against one.", "The hull is built from a list of measured and predicted phases of these elements, in the same method. Most of those were relaxed by a learned potential and then loosely by DFT, which in a few left the potential's cell as it was.", "A label such as F1 counts that element's sites, in the structure's order.", "The formation energy is relative to bcc Na, hcp Be, tetragonal In and F₂ molecules.", "Our list of phases has no other structure of this formula, so none was compared.", "The gap of a halide in r²SCAN is typically 25 to 35% too narrow, by our tests."], "structure": {"cell": {"a": 8.006, "b": 5.399, "c": 7.144, "beta": 90.18}, "sites": [["Na", "2a", 0, 0, 0], ["Be", "4i", 0.3604, 0, 0.2667], ["In", "2c", 0, 0, 0.5], ["F", "4i", 0.2545, 0, 0.4533], ["F", "4i", 0.2622, 0, 0.0932], ["F", "8j", 0.0258, 0.2602, 0.715]], "relaxed_in": "r²SCAN", "before_relaxation": {"source": "a calculated one from the Alexandria database", "space_group": "C2/m", "cell": {"a": 8.173, "b": 5.466, "c": 7.276, "beta": 90.65}, "sites": [["Na", "2a", 0, 0, 0], ["Be", "4i", 0.3568, 0, 0.2656], ["In", "2c", 0, 0, 0.5], ["F", "4i", 0.251, 0, 0.4487], ["F", "4i", 0.2619, 0, 0.0918], ["F", "8j", 0.0299, 0.2608, 0.7141]]}}, "values": {"formation_energy_eV_per_atom": -3.165, "energy_above_hull_meV_per_atom": 36, "cohesive_energy_eV_per_atom": 4.67, "band_gap_eV": 5.4, "gap_is_direct": false, "least_direct_gap_eV": 5.43, "density_g_per_cm3": 3.31, "volume_Å3_per_atom": 12.87, "magnetic_order": "none", "dimensions_of_bonding": 3, "is_polar": false, "nearest_neighbours_Å": {"Be–F": 1.47, "In–F": 2.07, "Na–F": 2.2}, "neighbours": {"Na": "6 F (2 at 2.20 and 4 at 2.48 Å, the nearest two 180° apart)", "Be": "4 F (1 at 1.47, 1 at 1.58 and 2 at 1.59 Å) [BeF₄ tetrahedron, angles 104 to 115°]", "In": "6 F (2 at 2.07 and 4 at 2.09 Å) [InF₆ octahedron, angles 84 to 96°]", "F1": "1 Be at 1.58 Å and 1 In at 2.07 Å", "F2": "1 Be at 1.47 Å and 1 Na at 2.20 Å", "F3": "1 Be at 1.59 Å, 1 In at 2.09 Å and 1 Na at 2.48 Å"}, "shortest_distances_of_other_pairs_Å": {"Be–In": 3.34, "Na–Be": 3.45, "Na–In": 3.57}, "lowest_mixture_of_other_formulas": [{"formula": "BeF2", "space_group": "P3_121", "share_of_atoms": 0.5, "formation_energy_eV_per_atom": -3.503, "structure_is_from": "the Materials Project"}, {"formula": "NaInF4", "space_group": "P2_1", "share_of_atoms": 0.5, "formation_energy_eV_per_atom": -2.9, "structure_is_from": "our own calculations"}], "energy_above_that_mixture_meV_per_atom": 36}, "notes_on_the_results": {"notes": ["Through its 6 F, Na shares edges with 2 In, and corners with 6 Be. Through its 4 F, Be shares corners with 3 Na and 3 In. Through its 6 F, In shares edges with 2 Na, and corners with 6 Be.", "No moments survive from a start with parallel spins.", "The band gap is indirect, from the zone-boundary point k = (0, 0, 0.5) to Γ. The least direct gap lies at Γ. Here k is in the reciprocal axes of the conventional cell."]}, "run_times": {"relaxation_and_ground_state": ["The learned potential PET-MAD, first guess at the structure, which DFT may not use (12 atoms): 9 s on 4 vCPUs (AMD EPYC).", "r²SCAN single point, 2 runs (12 atoms): 10 s (240 k-points) and 18 s (60 k-points, spin-polarised) on 4 vCPUs.", "r²SCAN relaxation (12 atoms, 60 k-points, 7 steps): 14 s on 4 vCPUs (Intel Xeon).", "r²SCAN single point with band energies (12 atoms, 60 k-points, bands at 135 k-points): 6 s on 16 vCPUs (Intel Xeon).", "r²SCAN single point with band energies (12 atoms, 60 k-points, bands at 24 k-points): 17 s on 4 vCPUs (Intel Xeon).", "Together these used 6.1 vCPU-minutes."]}}